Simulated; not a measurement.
{"formula": "Ba2SiS4", "space_group": "P2_1/c", "property": "spin–orbit splittings at the band edges", "method": {"name": "r²SCAN with spin–orbit coupling", "program": "dft", "known_error": "In our tests on 11 semiconductors with no atom heavier than tellurium, r²SCAN's split-off energies were typically 5% under the measured ones (in Carrier and Wei, arXiv:cond-mat/0403409), while its gaps are usually too narrow, and its spin splittings have had only one test against measurement (Sakano et al., arXiv:1205.3005)."}, "notes": ["The bands, and so the gap, were made self-consistent with spin–orbit coupling, with no atom moved.", "The crystal has an inversion, which with time reversal keeps every level twofold, so no band's spins are split.", "Coordinates of k are in the reciprocal axes of the conventional cell.", "The remaining notes are on the crystal's structure and ground state.", "The gap in r²SCAN+rVV10 is typically 20 to 30% too narrow, by our tests."], "caution": "The crystal's structure or ground state is in some doubt; see the notes after the results.", "values": {"r²SCAN_gap_without_the_coupling_eV": 3.41, "r²SCAN_gap_with_the_coupling_eV": 3.4, "valence_top_at": "Γ", "conduction_bottom_at": "near k = (0.54, 0, −0.25)", "valence_spin_splitting_meV": 0, "valence_spin_splitting_coefficient_α_eV_Å": 0, "conduction_spin_splitting_meV": 0, "conduction_spin_splitting_coefficient_α_eV_Å": 0}, "structure": {"cell": {"a": 8.234, "b": 8.378, "c": 11.785, "beta": 113.74}, "sites": [["Ba", "4e", 0.0418, 0.1911, 0.3488], ["Ba", "4e", 0.4142, 0.1209, 0.1622], ["Si", "4e", 0.2975, 0.6915, 0.9913], ["S", "4e", 0.1, 0.6294, 0.4538], ["S", "4e", 0.2537, 0.504, 0.0996], ["S", "4e", 0.2757, 0.6066, 0.8163], ["S", "4e", 0.449, 0.2, 0.9086]], "relaxed_in": "r²SCAN+rVV10", "starting_structure": "a guess, made by putting other elements into another crystal's structure, and relaxing or resizing it with learned potentials"}, "ground_state": {"method": "r²SCAN+rVV10", "program": "dft", "energy_above_hull_meV_per_atom": 29, "magnetic_order": "none"}, "notes_on_the_results": {"notes": ["Without the coupling, neither edge is a threefold level that lies clear of the other bands, so no split-off energy is given.", "The remaining notes are on the crystal's structure and ground state.", "The crystal lies 29 meV per atom above another structure of this formula, one built by analogy with a form of Sr₂SiS₄, in space group P2_1/m.", "Another structure of this formula, one from the Materials Project in space group Pnma, lies 26 meV per atom below the crystal."]}, "run_times": {"this_property": ["r²SCAN single point (28 atoms, 18 k-points): 17 s on 4 vCPUs (AMD EPYC).", "r²SCAN single point (28 atoms, 60 k-points): 14 s on 16 vCPUs (AMD EPYC).", "r²SCAN single point with band energies, 4 runs (28 atoms, 18 k-points): from 9 s (bands at 10 k-points) to 25 s (bands at 64 k-points) on 16 vCPUs (AMD EPYC), summing to 59 s.", "r²SCAN+SOC single point with band energies (28 atoms, 18 k-points, with a search for the band edges over many further k-points): 40 s on 16 vCPUs (AMD EPYC).", "Together these used 31 vCPU-minutes."]}}